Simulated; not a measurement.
{"formula": "RbPaIrO6", "space_group": "Imma", "property": "relaxed structure and formation energy", "method": {"name": "r²SCAN", "program": "dft", "known_error": "On compounds of Pa to Cm in our tests, with or without rVV10, it missed over 50 measured formation enthalpies by 0.07 to 0.08 eV per atom and 147 volumes by 2.2% on average. Its competing phases and elements may have used any of our builds. Put on one zero, their energies agreed within 0.13 meV per atom in nine of ten, but about one magnetic run in fifty ended in another state."}, "notes": ["The values with spin–orbit coupling rest on a further run, with no atom moved and the spins started along c. All the others leave it out. With Pa to Cm we haven't tested the coupling's effect on the formation energy against measurement, and it can differ much between functionals and between programs.", "The hull is built from a list of measured and predicted phases of these elements, in the same method. Most of those were relaxed by a learned potential and then loosely by DFT, which in a few left the potential's cell as it was.", "In our tests the cohesive energies of 22 transition metals missed by 0.4 eV per atom on average, and a compound carries its elements' errors in proportion.", "In our tests the cohesive energies of Th to Cm missed by up to 1 eV per atom.", "A label such as O1 counts that element's sites, in the structure's order.", "The formation energy is relative to bcc Rb, tetragonal Pa, fcc Ir and O₂ molecules.", "Our list of phases has no other structure of this formula, so none was compared.", "Few compounds of Pa have been made, so a missing competing phase is likelier than usual.", "Protactinium has no stable isotope, so this crystal is radioactive.", "Its two gaps alone don't show whether spin–orbit coupling has inverted the bands.", "With spin–orbit coupling a gap in r²SCAN is usually too narrow, unless the bands are inverted, so it needn't be nearer the real one than the gap without.", "The magnetic orders were compared without spin–orbit coupling, which is strong on Ir, and can change which is lowest.", "r²SCAN can choose the wrong magnetic order, or give one to a crystal that really has none."], "caution": "Some of these results are doubtful; see the notes after them.", "values": {"formation_energy_eV_per_atom": -2.121, "energy_above_hull_meV_per_atom": 68, "cohesive_energy_eV_per_atom": 5.6, "band_gap_eV": 0.44, "gap_is_direct": false, "least_direct_gap_eV": 0.5, "density_g_per_cm3": 6.45, "volume_Å3_per_atom": 17.31, "magnetic_order": "antiferromagnetic", "kind_of_order_is_decided_in_this_method": true, "net_moment_μB_per_formula_unit": 0.0, "formation_energy_with_spin_orbit_eV_per_atom": -2.146, "band_gap_with_spin_orbit_eV": 0.15, "dimensions_of_bonding": 3, "is_polar": false, "nearest_neighbours_Å": {"Ir–O": 1.89, "Pa–O": 2.15, "Rb–O": 3.24}, "neighbours": {"Rb": "12 O at 3.24 to 3.66 Å [2 more O at 4.14 Å]", "Pa": "6 O (2 at 2.15 and 4 at 2.17 Å) [PaO₆ octahedron]", "Ir": "6 O (2 at 1.89 and 4 at 1.91 Å) [IrO₆ octahedron]", "O1": "2 Ir at 1.89 Å (152° apart) and 1 Rb at 3.24 Å", "O2": "2 Pa at 2.15 Å (134° apart) and 3 Rb (1 at 3.52 and 2 at 3.66 Å)", "O3": "1 Ir at 1.91 Å, 1 Pa at 2.17 Å and 2 Rb at 3.36 and 3.44 Å"}, "shortest_distances_of_other_pairs_Å": {"Ir–Ir": 3.66, "Pa–Ir": 3.81, "Pa–Pa": 3.96}, "lowest_mixture_of_other_formulas": [{"formula": "RbIr2O6", "space_group": "Fd-3m", "share_of_atoms": 0.5, "formation_energy_eV_per_atom": -1.016, "structure_is_from": "OQMD"}, {"formula": "RbPaO3", "space_group": "Pm-3m", "share_of_atoms": 0.278, "formation_energy_eV_per_atom": -3.357, "structure_is_from": "the Materials Project"}, {"formula": "Pa2O5", "space_group": "R-3m", "share_of_atoms": 0.194, "formation_energy_eV_per_atom": -3.848, "structure_is_from": "our own calculations"}, {"formula": "O2", "space_group": "C2/m", "share_of_atoms": 0.028, "formation_energy_eV_per_atom": -0.028, "structure_is_from": "the Materials Project"}], "energy_above_that_mixture_meV_per_atom": 68}, "structure": {"cell": {"a": 7.32, "b": 7.925, "c": 10.742}, "sites": [["Rb", "4e", 0, 0.25, 0.5946], ["Pa", "4a", 0, 0, 0], ["Ir", "4c", 0.25, 0.25, 0.25], ["O", "4e", 0, 0.25, 0.2927], ["O", "4e", 0, 0.25, 0.9221], ["O", "16j", 0.2144, 0.079, 0.1267]], "relaxed_in": "r²SCAN", "before_relaxation": {"source": "a calculated one from the Alexandria database", "space_group": "Imma", "cell": {"a": 7.372, "b": 7.972, "c": 10.907}, "sites": [["Rb", "4e", 0, 0.25, 0.6155], ["Pa", "4a", 0, 0, 0], ["Ir", "4c", 0.25, 0.25, 0.25], ["O", "4e", 0, 0.25, 0.2986], ["O", "4e", 0, 0.25, 0.9214], ["O", "16j", 0.2094, 0.0769, 0.1279]]}}, "notes_on_the_results": {"notes": ["DFT reaches this structure both by itself and after a learned potential has taken the relaxation's first steps. No distortion of lower symmetry was looked for, except any that an order of spins or orbitals brings, so the crystal may be unstable against one.", "Through its 6 O, Pa shares corners with 2 Pa (Pa–O–Pa 134°) and 4 Ir. Through its 6 O, Ir shares corners with 4 Pa and 2 Ir (Ir–O–Ir 152°). That count leaves out Rb.", "The band gap is indirect, from a point near k = (0.33, 0, 0.33) to Γ. The least direct gap lies at Γ. Here k is in the reciprocal axes of the conventional cell.", "Without a U, the gap in r²SCAN of a compound with moments on an open d shell can be several times too narrow."]}, "run_times": {"relaxation_and_ground_state": ["The learned potential PET-MAD, first guess at the structure, which DFT may not use (18 atoms): 13 s on 4 vCPUs (AMD EPYC).", "r²SCAN single point, 3 runs (18 atoms): from 16 s (3×3×3 k-mesh, spin-polarised) to 33 s (45 k-points, spin-polarised) on 4 vCPUs (Intel Xeon), summing to 74 s.", "r²SCAN single point, 21 runs (spin-polarised): from 9 s (18 atoms, 128 k-points, light settings) to 77 s (36 atoms, 54 k-points, light settings) on 16 vCPUs, summing to 9.8 min.", "r²SCAN relaxation, 4 runs (spin-polarised): from 43 s (18 atoms, 72 k-points, 8 steps) to 95 s (36 atoms, 32 k-points, 9 steps) on 16 vCPUs (Intel Xeon), summing to 4.3 min.", "r²SCAN single point with band energies, 3 runs (18 atoms, spin-polarised): from 12 s (48 k-points, bands at 16 k-points) to 47 s (5×5×5 k-mesh, bands at 45 k-points) on 16 vCPUs (Intel Xeon), summing to 92 s.", "r²SCAN+SOC single point with band energies, 2 runs (18 atoms, 48 k-points): 35 s (bands at 16 k-points) and 67 s (with a search for the band edges over many further k-points) on 16 vCPUs (Intel Xeon).", "Together these used 4.7 vCPU-hours."]}}